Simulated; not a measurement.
{"formula": "Ag5Te4", "space_group": "P-1", "property": "plasma frequency and Fermi velocity", "method": {"name": "r²SCAN", "program": "The DFT code and BoltzTraP2 26.3.1", "known_error": "In our tests on 28 metals, its plasma frequencies missed the measured ones by 13% in the median and were mostly too high, most of all in the magnets Fe and FeSn, at 1.7 and 2.6 times the measured."}, "notes": ["BoltzTraP2 interpolated the bands from 527 irreducible k-points. The sums over the Fermi surface are at 300 K, without spin–orbit coupling. The plasma frequency is Drude's, unscreened. All electrons are taken to have one mean free path λ, which isn't calculated. Correlations that make electrons heavier are left out.", "The remaining notes are on the crystal's structure and ground state.", "Another structure of this formula, one from Alexandria in space group I4/m, lies 28 meV per atom below the crystal."], "caution": "The crystal's structure or ground state is in some doubt; see the notes after the results.", "structure": {"cell": {"a": 5.65, "b": 6.207, "c": 6.845, "alpha": 88.4, "beta": 72.11, "gamma": 75.95}, "sites": [["Ag", "1a", 0, 0, 0], ["Ag", "2i", 0.2488, 0.5706, 0.164], ["Ag", "2i", 0.4939, 0.1721, 0.3418], ["Te", "2i", 0.039, 0.7847, 0.5861], ["Te", "2i", 0.2995, 0.2879, 0.8098]], "relaxed_in": "r²SCAN", "starting_structure": "a calculated one from the Alexandria database"}, "values": {"plasma_frequency_eV": 2.53, "rms_fermi_velocity_1e5_m_per_s": 4.47, "resistivity_times_mean_free_path_1e-16_ohm_m2": 36.3, "lowest_plasma_frequency_eV": 1.97, "highest_plasma_frequency_eV": 2.98, "resistivity_times_mean_free_path_along_best_axis_1e-16_ohm_m2": 26.4, "resistivity_times_mean_free_path_along_worst_axis_1e-16_ohm_m2": 57.3}, "ground_state": {"method": "r²SCAN", "program": "dft", "energy_above_hull_meV_per_atom": 104, "magnetic_order": "none"}, "notes_on_the_results": {"notes": ["The plasma frequency is 2.98 eV at 5° from the normal to the bc plane, 2.53 at 10° from [011] and 1.97 at 17° from [01−1], with a root mean square of 2.53. On their own k-mesh, these sums have 0.30 states per eV and atom at the Fermi level.", "The resistivity times λ is 26.4 × 10⁻¹⁶ Ω m² at 4° from the normal to the bc plane, 36.8 at 12° from [011] and 57.3 at 17° from [01−1], with a harmonic mean of 36.3.", "The remaining notes are on the crystal's structure and ground state.", "Started from a learned potential's guess instead, DFT relaxes the crystal into another form, with space group P-1 and 26.73 Å³ per atom, which is 74 meV per atom lower, and which the energy above the hull doesn't count."]}, "run_times": {"this_property": ["r²SCAN single point with band energies, 3 runs (9 atoms, 245 k-points): from 24 s (bands at 320 k-points) to 35 s (bands at 527 k-points) on 16 vCPUs (Intel Xeon), summing to 89 s.", "BoltzTraP2, band interpolation and Boltzmann transport, 2 runs (9 atoms, 5 bands): 3 s (190 irreducible k-points) and 3 s (527 irreducible k-points) on 4 vCPUs (AMD EPYC).", "Together these used 24 vCPU-minutes."]}}